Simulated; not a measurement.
{"formula": "Mg3PtAu2Ga3", "space_group": "P-62m", "property": "optical response and colour of a metal", "method": {"name": "r²SCAN", "program": "dft", "known_error": "In our tests on 21 metals, its reflectance near 633 nm missed the measured one by 4 percentage points in the median, but by 19 to 28 in copper, TiN and AuAl₂, and in an earlier test by 38 in VN."}, "notes": ["The spectrum is that of independent particles, without local fields or spin–orbit coupling. The free electrons' damping isn't calculated, but taken as 0.1 eV. The transitions between bands are smeared by 0.1 eV, and their lifetimes, which would smooth peaks and dips, are left out.", "A reflectance is a flat surface's at normal incidence, and the colour is that of its mirror reflection in daylight. They and ε are means over polarisations. The film is free-standing and has that mean ε, and the sunlight is AM1.5G. The sphere is far smaller than the wavelength, and a value for a range is a mean over photon energy.", "r²SCAN puts the filled d bands of Au too high, so any transitions from them begin too low, in a true metal by some tenths of an eV.", "The lowest plasmon is taken as the first energy at which ε₁ rises through zero with an ε₂ under 2, or under 5 if that zero is sharp. The strongest peak of energy loss can lie far higher. Over 8 eV ε₁ often grazes zero, so the plasmon can be many eV wide, and another zero could have counted. Its energy hasn't been tested against measurement."], "structure": {"cell": {"a": 7.205, "c": 3.484}, "sites": [["Mg", "3f", 0.3872, 0, 0], ["Pt", "1a", 0, 0, 0], ["Au", "2d", "1/3", "2/3", 0.5], ["Ga", "3g", 0.7339, 0, 0.5]], "relaxed_in": "r²SCAN", "starting_structure": "a calculated one from the Open Quantum Materials Database"}, "values": {"unscreened_plasma_energy_of_free_electrons_eV": 5.51, "least_unscreened_plasma_energy_over_polarisations_eV": 5.45, "polarisation_of_plasmon_and_onset": "none, as they are those of the mean ε", "lowest_plasmon_eV": 12.8, "interband_onset_eV": null, "reflectance_percent": {"450 nm": 55, "550 nm": 73, "633 nm": 77, "650 nm": 77}, "permittivity_at_633_nm": {"ε1": -19, "ε2": 18}, "interband_ε2": {"0.5 eV": 79, "0.75 eV": 77, "1 eV": 48, "1.25 eV": 39, "1.5 eV": 33, "2 eV": 16, "3 eV": 11, "5 eV": 5.2}, "plasmonic_quality_−ε1/ε2_at_633_nm": 1.1, "colour_CIELAB": {"L*": 88, "a*": 0, "b*": 14, "C*": 14}, "sunlight_absorbed_by_an_opaque_piece_percent": 28, "daylight_through_a_10_nm_film_percent": 28, "width_of_hyperbolic_range_eV": 0.0, "absorption_of_a_small_sphere_in_water_um2_per_um3": {"400 to 700 nm": 18, "700 to 1350 nm": 3.0}, "mean_interband_ε2_from_800_to_2500_nm": 55}, "ground_state": {"method": "r²SCAN", "program": "dft", "energy_above_hull_meV_per_atom": 0, "magnetic_order": "none"}, "notes_on_the_results": {"notes": ["The free electrons' plasma energy is 5.51 eV (5.5 across c and 5.4 along c). With the transitions between bands, the lowest plasmon lies at 12.80 eV, where the mean ε₁ rises through zero and ε₂, with the free electrons' part, is 1.3.", "The mean ε₂ of the transitions between bands is already over 1 at 0.3 eV, the lowest energy that is looked at, so no onset is given. A clear window, in which it stays under 1 just above the plasmon, is looked for only where the plasmon lies under 5 eV.", "At 633 nm, by axis, ε is −20 + 12i across c and −16 + 29i along c. Depending on the polarisation, it reflects 81% across c and 71% along c, a contrast of 10 points.", "The absorption of a small sphere of it in water has no strong, clear peak between 0.5 and 5 eV, but rises to 100 μm² per μm³ by 5 eV. The sphere's plasmon needs ε₁ near −3.5 and a small ε₂."]}, "run_times": {"this_property": ["r²SCAN single point with independent-particle optics (9 atoms, 468 k-points, 118 bands, k·p interpolation between the k-points): 73 s on 4 vCPUs (AMD EPYC)."]}}